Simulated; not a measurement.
{"series": "Al on Sb's site in different crystals", "what_changes": "the host, in order of its band gap", "about": "These values are gathered from the members' own records, and the series may have further members that aren't given here. A pair of members is compared in the methods that have both. The methods disagree on it if two put it in opposite orders, each by more than any stated margin, and it's otherwise too close to tell if one is within that margin. Signs are counted likewise. A percentage is null where the mean size is within the margin. Agreement between methods doesn't show that they're right.", "quantities": [{"quantity": "formation energy from the elements at 0 K, with the Fermi level in mid-gap, in eV", "methods_and_checks": ["The guest comes from its element at 0 K, and any atom that it replaces returns to its own, so no compound limits their chemical potentials. The Fermi level is in the middle of HSE06's gap, and each method has its own lowest charge there. The elements have r²SCAN's structures and magnetic orders in each method, but for weak moments and moves worth under 0.05 eV, and any change that r²SCAN found in a larger supercell is added in each. Unless it's noted otherwise, the r²SCAN and rev-vdW-DF2 values are VASP's, shifted by our DFT code's difference from it on single points in r²SCAN. The HSE06 value comes from the same code and supercells as its levels, with no dispersion forces. The rev-vdW-DF2 value comes from single points in VASP on r²SCAN's structures and spins, at each charge within 0.5 eV of the lowest in r²SCAN. HSE06's and rev-vdW-DF2's formation energies haven't been checked against measurements."], "members": [{"member": "Sb2Te3 (R-3m)", "r²SCAN+rVV10": -0.64, "HSE06": -0.78, "rev-vdW-DF2": -0.57}, {"member": "BiSbTe3 (P2/m)", "r²SCAN+rVV10": -0.55, "HSE06": -0.7, "rev-vdW-DF2": -0.45}, {"member": "Sb2Se3 (Pnma)", "r²SCAN+rVV10": -1.2, "HSE06": -1.35, "rev-vdW-DF2": -1.02}, {"member": "Sb2S3 (Pnma)", "r²SCAN+rVV10": -1.73, "HSE06": -1.88, "rev-vdW-DF2": -1.53}], "agreement": {"margin": 0.1, "all methods": {"on_each_member's_sign": {"agree": 4, "disagree": 0}, "on_each_pair's_order": {"agree": 5, "disagree": 0, "too_close_to_tell": 1}}, "HSE06 against r²SCAN+rVV10": {"on_each_member's_sign": {"agree": 4, "disagree": 0}, "on_each_pair's_order": {"agree": 5, "disagree": 0, "too_close_to_tell": 1}, "mean_difference": -0.147, "mean_absolute_difference_as_percent_of_the_mean_size": 14.3, "mean_absolute_difference_in_changes_between_members_as_percent_of_their_mean_size": 0.7}, "rev-vdW-DF2 against r²SCAN+rVV10": {"on_each_member's_sign": {"agree": 4, "disagree": 0}, "on_each_pair's_order": {"agree": 5, "disagree": 0, "too_close_to_tell": 1}, "mean_difference": 0.138, "mean_absolute_difference_as_percent_of_the_mean_size": 13.3, "mean_absolute_difference_in_changes_between_members_as_percent_of_their_mean_size": 11.5}}}]}